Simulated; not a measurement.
{"series": "Light impurities in fcc Co, between the sites", "what_changes": "the guest", "about": "These values are gathered from the members' own records, and the series may have further members that aren't given here. A pair of members is compared in the methods that have both. The methods disagree on it if two put it in opposite orders, each by more than any stated margin, and it's otherwise too close to tell if one is within that margin. Signs are counted likewise. A percentage is null where the mean size is within the margin. Agreement between methods doesn't show that they're right.", "quantities": [{"quantity": "the static solution energy from the guest's element, in eV", "methods_and_checks": [{"for": ["H"], "about": "Calculated in VASP, in an ideal crystal, at RPBE's structures, which began from learned potentials' searches. The other methods are single points. A check against measurements of hydrogen in metals met our marks for the heats of solution, solubilities and vacancies' binding or dissociation energies."}, {"for": ["He"], "about": "Calculated in VASP, in an ideal crystal, at RPBE's structures, which began from learned potentials' searches. The other methods are single points. A check against measurements of helium in metals had too few cases for a verdict."}, {"for": ["B", "C", "N", "O"], "about": "Calculated in VASP, in an ideal crystal, at RPBE's structures, which began from learned potentials' searches. The other methods are single points. A check against measurements of B, C, N or O in metals missed our marks for the heats of solution."}, {"for": ["F", "P", "S", "Ar", "Br", "I"], "about": "Calculated in VASP, in an ideal crystal, at RPBE's structures, which began from learned potentials' searches. The other methods are single points. We found no sound measurement for this sort of guest and host, so these values are unchecked."}], "members": [{"member": "H", "note": "The guest's element is taken as H₂ gas.", "RPBE": 0.31, "r²SCAN": 0.39, "PBEsol": -0.09}, {"member": "He", "note": "The guest's element is taken as He gas.", "RPBE": 4.57, "r²SCAN": 5.02, "PBEsol": 4.5}, {"member": "B", "note": "The guest's element is taken as α-rhombohedral B.", "RPBE": 0.32, "r²SCAN": 1.32, "PBEsol": 0.19}, {"member": "C", "note": "The guest's element is taken as diamond, which is not its standard state.", "RPBE": 0.52, "r²SCAN": 1.58, "PBEsol": 0.24}, {"member": "N", "note": "The guest's element is taken as N₂ gas.", "RPBE": 0.71, "r²SCAN": 1.12, "PBEsol": -0.29}, {"member": "O", "note": "The guest's element is taken as O₂ gas.", "RPBE": 0.16, "r²SCAN": -0.29, "PBEsol": -0.42}, {"member": "F", "note": "The guest's element is taken as F₂ gas.", "RPBE": 1.39, "r²SCAN": 0.82, "PBEsol": 1.49}, {"member": "P", "note": "The guest's element is taken as P₂ gas, which is not its standard state.", "RPBE": 0.67, "r²SCAN": 1.73, "PBEsol": 0.12}, {"member": "S", "note": "The guest's element is taken as S₂ gas, which is not its standard state.", "RPBE": 1.39, "r²SCAN": 2.39, "PBEsol": 0.68}, {"member": "Ar", "note": "The guest's element is taken as Ar gas. Its own record lists a doubt.", "RPBE": 10.76, "r²SCAN": 11.42, "PBEsol": 10.69}, {"member": "Br", "note": "The guest's element is taken as Br₂ gas, which is not its standard state. Its own record lists a doubt.", "RPBE": 6.11, "r²SCAN": 7.07, "PBEsol": 5.72}, {"member": "I", "note": "The guest's element is taken as I₂ gas, which is not its standard state. In its lowest form the guest has taken a host atom's site, and pushed that atom out. Its own record lists a doubt.", "RPBE": 6.64, "r²SCAN": 8.11, "PBEsol": 6.18}], "agreement": {"margin": 0.03, "all methods": {"on_each_member's_sign": {"agree": 9, "disagree": 3}, "on_each_pair's_order": {"agree": 54, "disagree": 11, "too_close_to_tell": 1}}, "r²SCAN against RPBE": {"on_each_member's_sign": {"agree": 11, "disagree": 1}, "on_each_pair's_order": {"agree": 57, "disagree": 7, "too_close_to_tell": 2}, "mean_difference": 0.594, "mean_absolute_difference_as_percent_of_the_mean_size": 27.3, "mean_absolute_difference_in_changes_between_members_as_percent_of_their_mean_size": 20.1}, "PBEsol against RPBE": {"on_each_member's_sign": {"agree": 9, "disagree": 3}, "on_each_pair's_order": {"agree": 58, "disagree": 6, "too_close_to_tell": 2}, "mean_difference": -0.378, "mean_absolute_difference_as_percent_of_the_mean_size": 14.1, "mean_absolute_difference_in_changes_between_members_as_percent_of_their_mean_size": 10.2}}}, {"quantity": "the static migration barrier in the easiest direction, in eV", "methods_and_checks": [{"for": ["H"], "about": "Calculated in VASP, in an ideal crystal, at RPBE's structures, which began from learned potentials' searches. The other methods are single points. A check against measurements of hydrogen in metals missed our marks for the activation energies."}, {"for": ["He", "F", "P", "S", "Ar", "Br", "I"], "about": "Calculated in VASP, in an ideal crystal, at RPBE's structures, which began from learned potentials' searches. The other methods are single points. We found no sound measurement for this sort of guest and host, so these values are unchecked."}, {"for": ["B", "C", "N", "O"], "about": "Calculated in VASP, in an ideal crystal, at RPBE's structures, which began from learned potentials' searches. The other methods are single points. A check against measurements of B, C, N or O in metals missed our marks for the diffusivities."}], "members": [{"member": "H", "RPBE": 0.44, "r²SCAN": 0.57, "PBEsol": 0.53}, {"member": "He", "note": "With vacancies in equilibrium, RPBE has only about 10^-6 of the guests as interstitials at 400 °C.", "RPBE": 0.26, "r²SCAN": 0.03, "PBEsol": 0.18}, {"member": "B", "RPBE": 1.38, "r²SCAN": 1.3, "PBEsol": 1.57}, {"member": "C", "RPBE": 1.79, "r²SCAN": 1.65, "PBEsol": 2.0}, {"member": "N", "RPBE": 1.46, "r²SCAN": 1.57, "PBEsol": 1.69}, {"member": "O", "RPBE": 0.9, "r²SCAN": 1.27, "PBEsol": 1.14}, {"member": "F", "note": "With vacancies in equilibrium, RPBE has only about 10^-6 of the guests as interstitials at 400 °C.", "RPBE": 0.54, "r²SCAN": 0.88, "PBEsol": 0.64}, {"member": "P", "note": "With vacancies in equilibrium, RPBE has only about 10^-14 of the guests as interstitials at 400 °C.", "RPBE": 0.99, "r²SCAN": 0.86, "PBEsol": 1.05}, {"member": "S", "note": "With vacancies in equilibrium, RPBE has only about 10^-10 of the guests as interstitials at 400 °C.", "RPBE": 1.3, "r²SCAN": 1.05, "PBEsol": 1.41}, {"member": "Ar", "note": "With vacancies in equilibrium, RPBE has only about 10^-22 of the guests as interstitials at 400 °C. Its own record lists a doubt.", "RPBE": 0.39, "r²SCAN": 0.68, "PBEsol": 0.4}, {"member": "Br", "note": "With vacancies in equilibrium, RPBE has only about 10^-22 of the guests as interstitials at 400 °C. Its own record lists a doubt.", "RPBE": 0.69, "r²SCAN": 0.62, "PBEsol": 0.88}, {"member": "I", "note": "In its lowest form the guest has taken a host atom's site, and pushed that atom out. With vacancies in equilibrium, RPBE has only about 10^-24 of the guests as interstitials at 400 °C. Its own record lists a doubt.", "RPBE": 0.91, "r²SCAN": 0.95, "PBEsol": 1.13}], "agreement": {"margin": 0.03, "all methods": {"on_each_member's_sign": {"agree": 11, "disagree": 0, "too_close_to_tell": 1}, "on_each_pair's_order": {"agree": 57, "disagree": 6, "too_close_to_tell": 3}}, "r²SCAN against RPBE": {"on_each_member's_sign": {"agree": 11, "disagree": 0, "too_close_to_tell": 1}, "on_each_pair's_order": {"agree": 57, "disagree": 6, "too_close_to_tell": 3}, "mean_difference": 0.0317, "mean_absolute_difference_as_percent_of_the_mean_size": 19.7, "mean_absolute_difference_in_changes_between_members_as_percent_of_their_mean_size": 44.9}, "PBEsol against RPBE": {"on_each_member's_sign": {"agree": 12, "disagree": 0}, "on_each_pair's_order": {"agree": 63, "disagree": 2, "too_close_to_tell": 1}, "mean_difference": 0.131, "mean_absolute_difference_as_percent_of_the_mean_size": 15.7, "mean_absolute_difference_in_changes_between_members_as_percent_of_their_mean_size": 20.1}}}, {"quantity": "log₁₀ of a lone interstitial's diffusivity in m²/s, in the fastest direction at 400 °C, by transition-state theory with the guest's own vibrations", "methods_and_checks": [{"for": ["H"], "about": "Calculated in VASP, in an ideal crystal, at RPBE's structures, which began from learned potentials' searches. The other methods are single points. A check against measurements of hydrogen in metals missed our marks for the activation energies."}, {"for": ["He", "F", "P", "S", "Ar", "Br", "I"], "about": "Calculated in VASP, in an ideal crystal, at RPBE's structures, which began from learned potentials' searches. The other methods are single points. We found no sound measurement for this sort of guest and host, so these values are unchecked."}, {"for": ["B", "C", "N", "O"], "about": "Calculated in VASP, in an ideal crystal, at RPBE's structures, which began from learned potentials' searches. The other methods are single points. A check against measurements of B, C, N or O in metals missed our marks for the diffusivities."}], "members": [{"member": "H", "RPBE": -9.8, "r²SCAN": -10.8, "PBEsol": -10.5}, {"member": "He", "note": "With vacancies in equilibrium, RPBE has only about 10^-6 of the guests as interstitials at 400 °C.", "RPBE": -8.2, "r²SCAN": -6.5, "PBEsol": -7.6}, {"member": "B", "RPBE": -16.0, "r²SCAN": -15.3, "PBEsol": -17.4}, {"member": "C", "RPBE": -18.9, "r²SCAN": -17.9, "PBEsol": -20.5}, {"member": "N", "RPBE": -17.1, "r²SCAN": -18.0, "PBEsol": -18.9}, {"member": "O", "RPBE": -13.2, "r²SCAN": -15.9, "PBEsol": -14.9}, {"member": "F", "note": "With vacancies in equilibrium, RPBE has only about 10^-6 of the guests as interstitials at 400 °C.", "RPBE": -10.6, "r²SCAN": -13.0, "PBEsol": -11.2}, {"member": "P", "note": "With vacancies in equilibrium, RPBE has only about 10^-14 of the guests as interstitials at 400 °C.", "RPBE": -13.6, "r²SCAN": -12.8, "PBEsol": -14.3}, {"member": "S", "note": "With vacancies in equilibrium, RPBE has only about 10^-10 of the guests as interstitials at 400 °C.", "RPBE": -15.2, "r²SCAN": -13.4, "PBEsol": -16.1}, {"member": "Ar", "note": "With vacancies in equilibrium, RPBE has only about 10^-22 of the guests as interstitials at 400 °C. Its own record lists a doubt.", "RPBE": -10.2, "r²SCAN": -11.2, "PBEsol": -9.1}, {"member": "Br", "note": "With vacancies in equilibrium, RPBE has only about 10^-22 of the guests as interstitials at 400 °C. Its own record lists a doubt.", "RPBE": -11.6, "r²SCAN": -12.0, "PBEsol": -12.7}, {"member": "I", "note": "In its lowest form the guest has taken a host atom's site, and pushed that atom out. With vacancies in equilibrium, RPBE has only about 10^-24 of the guests as interstitials at 400 °C. Its own record lists a doubt.", "RPBE": -14.7, "r²SCAN": -15.5, "PBEsol": -16.2}], "agreement": {"margin": 0.3, "all methods": {"on_each_member's_sign": {"agree": 12, "disagree": 0}, "on_each_pair's_order": {"agree": 56, "disagree": 7, "too_close_to_tell": 3}}, "r²SCAN against RPBE": {"on_each_member's_sign": {"agree": 12, "disagree": 0}, "on_each_pair's_order": {"agree": 57, "disagree": 6, "too_close_to_tell": 3}, "mean_difference": -0.267, "mean_absolute_difference_as_percent_of_the_mean_size": 9.6, "mean_absolute_difference_in_changes_between_members_as_percent_of_their_mean_size": 44.6}, "PBEsol against RPBE": {"on_each_member's_sign": {"agree": 12, "disagree": 0}, "on_each_pair's_order": {"agree": 63, "disagree": 2, "too_close_to_tell": 1}, "mean_difference": -0.858, "mean_absolute_difference_as_percent_of_the_mean_size": 8.6, "mean_absolute_difference_in_changes_between_members_as_percent_of_their_mean_size": 25.7}}}]}